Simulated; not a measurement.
{"formula": "La2Cu4AgGa3", "space_group": "P-4m2", "property": "orbital make-up of the electronic states", "method": {"name": "r²SCAN, with Löwdin's projections of the states", "program": "our DFT code", "known_error": "In our tests on 61 crystals, our DFT code and VASP agreed within 0.05 eV on a centre and 1 point on a share nine times in ten, but another choice of orbitals often changes a share by 10 to 60% of itself, and typically moves a centre by 0.1 eV, or by 0.3 for an early metal's d and 0.7 for a metal's p."}, "notes": ["Our DFT code projects the states on free atoms' orbitals, made orthogonal by Löwdin's method, and our own script averages over energy, so counts and shares are approximate.", "A shell's centre is the mean energy of the middle 80% of its filled states, over all its element's atoms, and its marks are the means around their 10% and 90% points. Its count includes its share of the bonds, so a formally empty shell has one too.", "Energies are from the Fermi level, and states are counted down to −12 eV, or −17 for La 5d, Ga 4s and Ga 4p. A shell may have gaps between its marks, so its centre is a mean and needn't be a level. Weight in a distant band can pull a mark far out, and the centre too.", "Densities of states are of both spins, and are converged to about 5%, except beside narrow peaks and in dips. Those at the Fermi level are averaged over about 0.1 eV, so beside a steep edge they take in its tail.", "The rest of the states lies in shells that aren't named, such as most elements' outer s, or in no orbital, as between the atoms. Most metals' empty p shells aren't projected on, so their neighbours' counts and shares take in part of that weight.", "The d shell of La is wide enough to take in part of the neighbours' states, so its weight in the filled states and at the Fermi level can be too high.", "The f shell of La is empty in the free atom, so its count is mixed in from other states, and its weight in the filled states and at the Fermi level depends much on the projection."], "values": {"filled_shells": {"La 5d": {"electrons_per_atom": 2.2, "centre_eV": -2.32, "lower_mark_eV": -6.5, "upper_mark_eV": -0.2}, "La 4f": {"electrons_per_atom": 0.2, "centre_eV": -1.69, "lower_mark_eV": -4.7, "upper_mark_eV": -0.2}, "Cu 3d": {"electrons_per_atom": 9.7, "centre_eV": -3.1, "lower_mark_eV": -3.9, "upper_mark_eV": -2.4}, "Ag 4d": {"electrons_per_atom": 9.8, "centre_eV": -5.3, "lower_mark_eV": -5.7, "upper_mark_eV": -3.5}, "Ga 4s": {"electrons_per_atom": 1.3, "centre_eV": -6.33, "lower_mark_eV": -8.0, "upper_mark_eV": -1.8}, "Ga 4p": {"electrons_per_atom": 2.5, "centre_eV": -2.25, "lower_mark_eV": -5.1, "upper_mark_eV": -0.3}}, "states_at_the_fermi_level_per_eV_per_atom": 0.56, "mean_states_per_eV_per_atom_in_ranges_from_the_fermi_level": {"−1.5 to 0 eV": 0.52, "−0.3 to 0 eV": 0.67, "0 to 0.3 eV": 0.56, "0 to 1.5 eV": 0.44}, "shares_at_the_fermi_level_percent": {"Ga 4p": 39, "La 5d": 35, "Cu 3d": 10, "La 4f": 3, "Ga 4s": 2, "Ag 4d": 1, "the rest": 10}, "states_at_the_fermi_level_per_eV_per_atom_of_its_element": {"La 5d": 0.97, "La 4f": 0.085, "Cu 3d": 0.14, "Ag 4d": 0.074, "Ga 4s": 0.039, "Ga 4p": 0.73}}, "structure": {"cell": {"a": 4.345, "c": 9.896}, "sites": [["La", "2g", 0, 0.5, 0.2434], ["Cu", "1a", 0, 0, 0], ["Cu", "1b", 0.5, 0.5, 0], ["Cu", "2g", 0, 0.5, 0.6344], ["Ag", "1c", 0.5, 0.5, 0.5], ["Ga", "1d", 0, 0, 0.5], ["Ga", "2g", 0, 0.5, 0.8793]], "relaxed_in": "r²SCAN", "starting_structure": "a calculated one from the Alexandria database"}, "ground_state": {"method": "r²SCAN", "program": "our DFT code", "energy_above_hull_meV_per_atom": 46, "magnetic_order": "none"}, "notes_on_the_results": {"notes": ["Within 1.5 eV of the Fermi level the density of states, per eV and atom and averaged over about 0.1 eV, is highest (0.71) at −0.20 eV. It stays above half of that from −1.33 to +1.23 eV. Within 1.5 eV of the Fermi level it is lowest (0.31) at the lower end of that range."]}, "run_times": {"this_property": ["Our DFT code, r²SCAN single point with density of states (10 atoms, 256 k-points, 1,575-point k-mesh for the density of states): 36 s on 16 vCPUs (AMD EPYC)."]}}